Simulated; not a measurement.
{"formula": "KLi2VCl6", "space_group": "R-3", "property": "magnetic ground state among collinear orders", "method": {"name": "r²SCAN+U+rVV10 (U = 1 eV on V)", "program": "dft", "known_error": "On oxides and halides with a U in our tests, it told rightly whether a magnet has a net moment or is an antiferromagnet in 158 of 184, missed measured ordered moments by 0.3 μB on average, and gave an order to 10 of 11 that really have none. Its competing phases and elements may have used any of our builds. Put on one zero, their energies agreed within 0.13 meV per atom in nine of ten, but about one magnetic run in fifty ended in another state."}, "notes": ["The moments are spins alone, and a site's is that within a sphere whose radius is about 0.4 of its atom's shortest bond.", "In our tests on five chlorides and bromides, the gap in r²SCAN with a U was up to 1.5 eV too narrow."], "caution": "Some of these results are doubtful; see the notes after them.", "structure": {"cell": {"a": 6.24, "c": 21.698}, "sites": [["K", "3a", 0, 0, 0], ["Li", "6c", 0, 0, 0.1712], ["V", "3b", 0, 0, 0.5], ["Cl", "18f", -0.0009, 0.3155, 0.5627]], "relaxed_in": "r²SCAN+U+rVV10 (U = 1 eV on V)", "starting_structure": "a calculated one from the Alexandria database"}, "values": {"magnetic_order": "ferromagnetic", "kind_of_order_is_decided_in_this_method": false, "net_moment_μB_per_formula_unit": 2.0, "magnetisation_T": 0.096, "site_moments_μB": {"V": 1.75}}, "ground_state": {"method": "r²SCAN+U+rVV10", "program": "dft", "energy_above_hull_meV_per_atom": 13}, "notes_on_the_results": {"notes": ["The lowest orders that were compared lie within 1 meV per magnetic atom of each other, so in this method the crystal would order only below about 10 K, if at all, unless other pairs of spins couple more strongly.", "The magnetic order is undecided, since the lowest states are too close to rank with confidence. One of them has opposed spins and no net moment, and the values are for another.", "This is the lowest state found from five collinear starts. With the full k-points, and relaxed only where that promised a gain, the best other state, in which the share of V–V pairs that are opposed is 2/3 at 6.24 Å and 2/3 at 8.08 Å, lies within 0.1 meV per V of it. The gap depends on the order: in r²SCAN+U+rVV10 and on the same k-points, another state, with opposed spins and no net moment, has a gap that is 0.14 eV wider.", "The electrons with a U may settle in several states, and this is the lowest that a search found in this cell."]}}